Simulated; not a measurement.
{"formula": "YPd2GaSi", "space_group": "P4/nmm", "property": "orbital make-up of the electronic states", "method": {"name": "r²SCAN, with Löwdin's projections of the states", "program": "our DFT code", "known_error": "In our tests on 61 crystals, our DFT code and VASP agreed within 0.05 eV on a centre and 1 point on a share nine times in ten, but another choice of orbitals often changes a share by 10 to 60% of itself, and typically moves a centre by 0.1 eV, or by 0.3 for an early metal's d and 0.7 for a metal's p."}, "notes": ["Our DFT code projects the states on free atoms' orbitals, made orthogonal by Löwdin's method, and our own script averages over energy, so counts and shares are approximate.", "A shell's centre is the mean energy of the middle 80% of its filled states, over all its element's atoms, and its marks are the means around their 10% and 90% points. Its count includes its share of the bonds, so a formally empty shell has one too.", "Energies are from the Fermi level, and states are counted down to −12 eV, or −17 for Y 4d, Ga 4s, Ga 4p and Si 3p. A shell may have gaps between its marks, so its centre is a mean and needn't be a level. Weight in a distant band can pull a mark far out, and the centre too.", "Densities of states are of both spins, and are converged to about 5%, except beside narrow peaks and in dips. Those at the Fermi level are averaged over about 0.1 eV, so beside a steep edge they take in its tail.", "The rest of the states lies in shells that aren't named, such as most elements' outer s, or in no orbital, as between the atoms. Most metals' empty p shells aren't projected on, so their neighbours' counts and shares take in part of that weight.", "The d shell of Y is wide enough to take in part of the neighbours' states, so its weight in the filled states and at the Fermi level can be too high."], "values": {"filled_shells": {"Y 4d": {"electrons_per_atom": 2.0, "centre_eV": -2.44, "lower_mark_eV": -7.1, "upper_mark_eV": -0.2}, "Pd 4d": {"electrons_per_atom": 9.2, "centre_eV": -3.9, "lower_mark_eV": -5.5, "upper_mark_eV": -2.2}, "Ga 4s": {"electrons_per_atom": 1.1, "centre_eV": -6.69, "lower_mark_eV": -9.2, "upper_mark_eV": -1.7}, "Ga 4p": {"electrons_per_atom": 2.2, "centre_eV": -3.07, "lower_mark_eV": -7.3, "upper_mark_eV": -0.4}, "Si 3p": {"electrons_per_atom": 2.9, "centre_eV": -3.5, "lower_mark_eV": -5.7, "upper_mark_eV": -0.5}}, "states_at_the_fermi_level_per_eV_per_atom": 0.51, "mean_states_per_eV_per_atom_in_ranges_from_the_fermi_level": {"−1.5 to 0 eV": 0.51, "−0.3 to 0 eV": 0.6, "0 to 0.3 eV": 0.46, "0 to 1.5 eV": 0.37}, "shares_at_the_fermi_level_percent": {"Y 4d": 31, "Pd 4d": 22, "Si 3p": 20, "Ga 4p": 18, "Ga 4s": 1, "the rest": 8}, "states_at_the_fermi_level_per_eV_per_atom_of_its_element": {"Y 4d": 0.79, "Pd 4d": 0.28, "Ga 4s": 0.032, "Ga 4p": 0.46, "Si 3p": 0.51}}, "structure": {"origin_choice": 2, "cell": {"a": 4.14, "c": 10.29}, "sites": [["Y", "2c", 0.25, 0.25, 0.2475], ["Pd", "2a", 0.75, 0.25, 0], ["Pd", "2c", 0.25, 0.25, 0.6438], ["Ga", "2b", 0.75, 0.25, 0.5], ["Si", "2c", 0.25, 0.25, 0.8714]], "relaxed_in": "r²SCAN", "starting_structure": "a calculated one from the Open Quantum Materials Database"}, "ground_state": {"method": "r²SCAN", "program": "our DFT code", "energy_above_hull_meV_per_atom": 0, "magnetic_order": "none"}, "notes_on_the_results": {"notes": ["Within 1.5 eV of the Fermi level the density of states, per eV and atom and averaged over about 0.1 eV, is highest (0.73) at −0.45 eV. It stays above half of that from −1.18 to +0.62 eV. Within 1.5 eV of the Fermi level it is lowest (0.29) at +1.10 eV."]}, "run_times": {"this_property": ["Our DFT code, r²SCAN single point with density of states (10 atoms, 324 k-points, 1,792-point k-mesh for the density of states): 14 s on 16 vCPUs (AMD EPYC)."]}}